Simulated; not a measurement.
{"formula": "Y4CoAl", "space_group": "F-43m", "property": "magnetic ground state among collinear orders", "method": {"name": "r²SCAN", "program": "dft", "known_error": "On metals of V to Ni other than oxides and halides in our tests, it told rightly whether a magnet has a net moment or is an antiferromagnet in 82 of 96, made strong magnets' net moments 14% too large on average, and gave moments to 13 of 22 that have no magnetic order. Its competing phases and elements may have used any of our builds. Put on one zero, their energies agreed within 0.13 meV per atom in nine of ten, but about one magnetic run in fifty ended in another state."}, "notes": ["The moments are spins alone, and a site's is that within a sphere whose radius is about 0.4 of its atom's shortest bond.", "A label such as Y1 counts that element's sites, in the structure's order.", "The polarisation is averaged over about 0.1 eV.", "Moments that are too large can reverse the polarisation's sign, as they do in iron.", "r²SCAN puts the magnetic metals Cr, Fe and Co too low in energy beside many of their compounds, so one that has been made can seem unstable, most of all where that element is among its competing phases.", "In our tests r²SCAN made most magnetic metals' net moments too large, a few by over half. A weak moment can be several times too large, and even a large one may not be real."], "caution": "Some of these results are doubtful; see the notes after them.", "structure": {"cell": {"a": 13.371}, "sites": [["Y", "16e", 0.0999, 0.0999, 0.0999], ["Y", "24f", 0.3109, 0, 0], ["Y", "24g", 0.5585, 0.25, 0.25], ["Co", "16e", 0.8907, 0.8907, 0.8907], ["Al", "16e", 0.327, 0.327, 0.327]], "relaxed_in": "r²SCAN", "starting_structure": "a calculated one from the Open Quantum Materials Database"}, "values": {"magnetic_order": "ferrimagnetic", "kind_of_order_is_decided_in_this_method": false, "net_moment_μB_per_formula_unit": 0.01, "magnetisation_T": 0.001, "site_moments_μB": {"Y1": 0.06, "Y2": 0.06, "Y3": 0.06, "Co": -0.59}, "spin_polarisation_at_fermi_level_percent": 25, "list_of_orders": [{"order": "parallel spins on Co", "energy_meV_per_magnetic_atom": 0}, {"order": "spins opposed in half of the Co–Co pairs at 4.13 Å and half at 5.32 Å", "energy_meV_per_magnetic_atom": 1.4}, {"order": "spins opposed in 2/3 of the Co–Co pairs at 4.13 Å and none at 5.32 Å", "energy_meV_per_magnetic_atom": 1.9}, {"order": "spins opposed in none of the Co–Co pairs at 4.13 Å and 2/3 at 5.32 Å (0.7 μB on Co)", "energy_meV_per_magnetic_atom": 1.9}]}, "ground_state": {"method": "r²SCAN", "program": "dft", "energy_above_hull_meV_per_atom": 16}, "notes_on_the_results": {"notes": ["By their coarse meshes of k-points, the list's energies can be several meV off.", "The magnetic order is undecided, since the lowest states are too close to rank with confidence. The values are for one of them. The sites' moments are largely cancelled by an opposed spin that is spread over the other atoms and between them.", "This is the lowest state found from six collinear starts. The list's distances and energies, per Co, are from rougher runs with fewer k-points, on the structure relaxed from parallel spins. With the two compared states relaxed and with the full k-points, the best other state whose large spins aren't parallel (spins opposed in none of the pairs at 4.13 Å and 2/3 at 5.32 Å) lies 0.2 meV per Co higher. The list leaves out further states, from +6.8 up."]}}